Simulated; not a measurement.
{"formula": "Sc7BCl12", "space_group": "R3", "property": "orbital make-up of the electronic states", "method": {"name": "r²SCAN, with Löwdin's projections of the states", "program": "our DFT code", "known_error": "In our tests on 61 crystals, our DFT code and VASP agreed within 0.05 eV on a centre and 1 point on a share nine times in ten, but another choice of orbitals often changes a share by 10 to 60% of itself, and typically moves a centre by 0.1 eV, or by 0.3 for an early metal's d and 0.7 for a metal's p."}, "notes": ["Our DFT code projects the states on free atoms' orbitals, made orthogonal by Löwdin's method, and our own script averages over energy, so counts and shares are approximate.", "A shell's centre is the mean energy of the middle 80% of its filled states, over all its element's atoms, and its marks are the means around their 10% and 90% points. Its count includes its share of the bonds, so a formally empty shell has one too.", "Energies are from the valence-band top, and states are counted down to −17 eV. A shell may have gaps between its marks, so its centre is a mean and needn't be a level. Weight in a distant band can pull a mark far out, and the centre too.", "The shares of the highest filled and the lowest empty state are means over any states that are degenerate with them. Those within 0.3 eV can differ, since a flatter band nearby can outweigh that state.", "The rest of the states lies in shells that aren't named, such as most elements' outer s, or in no orbital, as between the atoms. Most metals' empty p shells aren't projected on, so their neighbours' counts and shares take in part of that weight.", "The d shell of Sc is wide enough to take in part of the neighbours' states, so its weight in the filled states can be too high.", "The remaining notes are on the crystal's structure and ground state.", "r²SCAN can choose the wrong magnetic order, or give one to a crystal that really has none."], "caution": "The crystal's structure or ground state is in some doubt; see the notes after the results.", "structure": {"cell": {"a": 13.091, "c": 8.915}, "sites": [["Sc", "3a", 0, 0, 0], ["Sc", "9b", 0.0445, 0.164, 0.3705], ["Sc", "9b", 0.1608, 0.1173, 0.6695], ["B", "3a", 0, 0, 0.5155], ["Cl", "9b", 0.0243, 0.5869, 0.1785], ["Cl", "9b", 0.0512, 0.1839, 0.8521], ["Cl", "9b", 0.1063, 0.3575, 0.1896], ["Cl", "9b", 0.1734, 0.1251, 0.1809]], "relaxed_in": "r²SCAN", "starting_structure": "a measured one from the Crystallography Open Database"}, "values": {"filled_shells": {"Sc 3d": {"electrons_per_atom": 1.6, "centre_eV": -3.08, "lower_mark_eV": -6.5, "upper_mark_eV": -0.1}, "B 2p": {"electrons_per_atom": 2.8, "centre_eV": -1.84, "lower_mark_eV": -2.8, "upper_mark_eV": -1.7}, "Cl 3p": {"electrons_per_atom": 5.5, "centre_eV": -5.68, "lower_mark_eV": -6.8, "upper_mark_eV": -4.5}}, "shares_within_0.3_eV_of_the_valence_band_top_percent": {"Sc 3d": 91, "Cl 3p": 6, "the rest": 4}, "shares_within_0.3_eV_of_the_conduction_band_bottom_percent": {"Sc 3d": 91, "Cl 3p": 5, "the rest": 4}, "shares_of_the_highest_filled_state_percent": {"Sc 3d": 89, "Cl 3p": 7, "the rest": 4}, "shares_of_the_lowest_empty_state_percent": {"Sc 3d": 92, "Cl 3p": 4, "the rest": 4}}, "ground_state": {"method": "r²SCAN", "program": "our DFT code", "energy_above_hull_meV_per_atom": 0, "magnetic_order": "antiferromagnetic"}, "notes_on_the_results": {"notes": ["The remaining notes are on the crystal's structure and ground state.", "The crystal's relaxation began in space group R-3 with 20 atoms in the primitive cell, and didn't keep that symmetry.", "Without a U, the gap in r²SCAN of a compound with moments on an open d shell can be several times too narrow."]}, "run_times": {"this_property": ["Our DFT code, r²SCAN single point with density of states (40 atoms, 3×3×3 k-mesh, 6×6×6 k-mesh for the density of states, spin-polarised): 3.4 min on 16 vCPUs (AMD EPYC)."]}}